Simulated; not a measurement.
{"formula": "HgNpSnCl6", "space_group": "P312", "property": "Mössbauer parameters", "of": {"nucleus": "237Np"}, "method": {"name": "r²SCAN+rVV10", "program": "dft", "known_error": "In our tests its isomer shifts missed 6 measured ones by 6 mm/s on average, of a range of 92."}, "notes": ["The parameters are for atoms at rest. They are calculated with harder PAW data than usual. Velocities are for the γ ray of 59.54 keV. The coupling is eQVzz, for the ground level's tabulated quadrupole moment Q of +3886 mb (Stone, IAEA, INDC(NDS)-0833, 2021).", "The isomer shift is against NpAl₂, from the density at the nucleus by a straight line that is fitted to the measured shifts of 6 sites. So few sites, of which only one is in a metal, make the known error itself unsure. The one of Np(VI) was missed by 16 mm/s when it was left out of the fit. We haven't compared this nucleus's calculated couplings with measured ones.", "Spin–orbit coupling is left out, which can move the gradients at and beside Hg, Np and Sn. In our tests it moved some heavy elements' by next to nothing, and Bi's in Bi₂Se₃ by over half.", "The gradients are those of the magnetic state, whose order, uneven filling of the orbitals or slight distortion can give a site a gradient or an asymmetry that the structure's symmetry forbids.", "The remaining notes are on the crystal's structure and ground state.", "A partly filled 5f shell has several states in r²SCAN, and a calculation can end in one that is up to 0.1 eV per atom above the lowest, with another gap and another ranking of the magnetic orders.", "The ground state's moments on neptunium are the spins alone, without the orbital moments that spin–orbit coupling brings. The real moments on neptunium, and their order, may be quite different, or they may vanish.", "r²SCAN puts the filled 5f levels of neptunium too high and the empty ones too low, so the real gap may be much wider than r²SCAN's, as it was by 1.5 to 2 eV in our tests of three dioxides.", "r²SCAN+rVV10 can choose the wrong magnetic order, or give one to a crystal that really has none."], "caution": "The crystal's structure or ground state is in some doubt; see the notes after the results.", "structure": {"cell": {"a": 7.232, "c": 7.238}, "sites": [["Hg", "1a", 0, 0, 0], ["Np", "1d", "1/3", "2/3", 0.5], ["Sn", "1f", "2/3", "1/3", 0.5], ["Cl", "6l", 0.0214, 0.3848, 0.2942]], "relaxed_in": "r²SCAN+rVV10", "starting_structure": "a calculated one from the Alexandria database"}, "values": {"sites": {"Np": {"isomer_shift_mm_per_s": -3, "quadrupole_coupling_mm_per_s": null}}}, "ground_state": {"method": "r²SCAN+rVV10", "program": "dft", "energy_above_hull_meV_per_atom": 173, "magnetic_order": "ferromagnetic", "kind_of_order_is_decided_in_this_method": false}, "notes_on_the_results": {"notes": ["At Np the calculation gives a quadrupole coupling eQVzz of −8.62 mm/s, from Vzz = −4.41 along c and η = 0, with Vzz in 10²¹ V/m².", "No quadrupole coupling is given as a value, since the f shell may be partly filled, and this calculation can't be relied on for which of its orbitals are filled.", "No hyperfine field is given, since at Np it usually comes mostly from the 5f electrons' orbital moment, which needs spin–orbit coupling.", "The remaining notes are on the crystal's structure and ground state.", "The crystal's relaxation moved far from the starting structure.", "The crystal's strongest bonds, judged by their lengths, formed layers before its relaxation, and now form a three-dimensional network.", "The magnetic order is undecided, since the lowest states are too close to rank with confidence. The spins lie 7.2 Å or more apart and hardly couple, so they would be paramagnetic at all but the lowest temperatures.", "The gap depends on the order: in r²SCAN+rVV10 and on the same k-points, another state, with opposed spins and no net moment, has a gap that is 0.09 eV wider."]}, "run_times": {"this_property": ["r²SCAN+rVV10 single point with electric field gradients (9 atoms, 150 k-points, spin-polarised, 800 eV cutoff): 69 s on 16 vCPUs (Intel Xeon)."]}}